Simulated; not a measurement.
{"formula": "TiO", "space_group": "P-6m2", "property": "Bader charges", "method": {"name": "r²SCAN+U (U = 1.4 eV on Ti), with Bader's analysis of the density", "program": "our DFT code", "known_error": "In our tests on over 100 crystals, our DFT code's and VASP's mean charges of an element differed by 0.01 e in the median, and by about 0.3 e at most, in perchlorates, where our DFT code's match a calculation with all the electrons."}, "notes": ["A Bader charge is not an oxidation state: in a salt it's usually smaller, and in an alloy it also counts how the atoms share the space.", "Our own script averages the atoms' charges, and gives any maximum of the density on a bond between two like atoms of a non-metal or metalloid to those atoms.", "Electrons between the atoms, as in an electride, count as an atom's unless the density has a maximum there.", "The remaining notes are on the crystal's structure and ground state.", "A real form can lie above another if it is made at high pressure or temperature. DFT can also misrank two forms, as r²SCAN puts rutile above anatase, and hcp Co above bcc."], "caution": "The crystal's structure or ground state is in some doubt; see the notes after the results.", "structure": {"cell": {"a": 2.813, "c": 2.823}, "sites": [["Ti", "1a", 0, 0, 0], ["O", "1d", "1/3", "2/3", 0.5]], "relaxed_in": "r²SCAN+U (U = 1.4 eV on Ti)", "starting_structure": "a calculated one from the Open Quantum Materials Database"}, "values": {"mean_charges_e": {"Ti": 1.38, "O": -1.38}, "mean_basin_volumes_Å3": {"Ti": 9.5, "O": 9.8}}, "ground_state": {"method": "r²SCAN+U", "program": "our DFT code", "energy_above_hull_meV_per_atom": 96, "magnetic_order": "none"}, "notes_on_the_results": {"notes": ["The remaining notes are on the crystal's structure and ground state.", "Another structure of this formula, one from the Materials Project in space group P-62m, lies 83 meV per atom below the crystal.", "The lowest calculated mixture of competing phases rests on the fitted energy of Ti, with which that metal's compounds are usually off by 0.1 eV for each of its atoms, and seldom by over 0.3. Alloys and other metal-rich compounds of Ti are left out in r²SCAN+U, and one of them might lower the mixture.", "The crystal comes out as a metal with its U, which suits insulators: a U favours moments, and an order of charges or orbitals that would open a gap can be missed."]}, "run_times": {"this_property": ["Our DFT code, r²SCAN+U single point with Bader charges (2 atoms, 13,248 k-points): 13 s on 4 vCPUs (AMD EPYC)."]}}